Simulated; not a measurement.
{"formula": "MnAlGe", "space_group": "P4/nmm", "property": "a calculation that gave no result", "of": {"calculation": "a search for hops in a learned potential", "settings": {"ion": "Al", "by": "interstitial"}}, "method": {"name": "a search for hops in a learned potential, for the crystal as relaxed in r²SCAN", "program": "UPET 0.3.1, and the DFT code"}, "notes": ["The remaining notes are on the crystal's structure and ground state.", "r²SCAN can give a metal moments that are too large, or that the real one lacks, and can choose the wrong order."], "structure": {"origin_choice": 2, "cell": {"a": 3.859, "c": 5.981}, "sites": [["Mn", "2a", 0.75, 0.25, 0], ["Al", "2c", 0.25, 0.25, 0.2997], ["Ge", "2c", 0.25, 0.25, 0.7182]], "relaxed_in": "r²SCAN", "starting_structure": "a measured one from the Crystallography Open Database"}, "ground_state": {"method": "r²SCAN", "program": "dft", "energy_above_hull_meV_per_atom": 20, "magnetic_order": "ferromagnetic"}, "notes_on_the_results": {"notes": ["No barrier is given for interstitial Al in all three directions, since the search in the learned potential failed to reach the saddle of a hop that may decide the barrier. So DFT had no sound path to calculate. The search ran in the learned potential PET-OMat, in a supercell of 48 atoms that repeats every 9.8 Å, with the crystal's lattice held. The interstitial and its saddles were then relaxed again in a cell of 288 atoms (16.2 Å), whose energies are given. The interstitial is at (0.25, 0.75, 0.50), with 4 Ge at 2.47 Å and 4 Al at 2.52 Å. Energies are counted from the interstitial's lowest form. The lowest hops are one in which 2 atoms move together, by 2.27 and 2.27 Å, with its saddle at 0.97 eV; another in which 2 atoms move together, by 2.27 and 2.27 Å, at 2.02 eV; one in which 2 atoms move together, by 5.15 and 2.27 Å, at 2.28 eV; one in which 2 atoms move together, by 5.16 and 2.27 Å, at 2.33 eV. Of 12 candidate hops, 8 were followed to a saddle, and 4 of those proved to be several hops in a row. As the potential relaxes them, without DFT, the hops that it followed to a saddle cross the crystal in all three directions at 2.28 eV, which is at best an upper limit. That figure doesn't count as a value. Halfway along, and roughly relaxed by the potential in the smaller cell, one hop whose saddle wasn't reached lies at 1.47 eV. The search broke down there, so that is no result. Its band had its highest image at 18.60 eV when given up, which is no result either. Every barrier, place, length and energy here, but the perfect crystal's, comes from structures that the learned potential relaxed and DFT didn't. Fixed settings of the search for hops, unless a run says otherwise: BFGS relaxes the defect's forms to 0.015 eV/Å or for 150 steps, whichever comes first. Each hop is first relaxed halfway along, in up to 5 of the roomiest ways past the atoms in between. Only hops that may bear on a barrier, and a few more, get a band, by one of those ways. Another way gets one only if its middle lies below that band's top, so a lower way can be missed. A band starts with 5 to 9 images between its ends, and has springs of 1 eV/Å² and the improved tangent. FIRE moves it to 0.3 eV/Å or for 25 steps, and then, with its top image climbing and looser limits for the others, to 0.04 eV/Å or for 80 steps. A band that passes a resting place is split there. A top image that hasn't settled is then moved on its own, by BFGS. A hop is given up if its ends relax to other places, if over 0.12 eV/Å is left on its top image, or if an atom jumps over 2.2 Å between images. In a larger cell BFGS relaxes each form and saddle to 0.01 eV/Å or for 110 steps, with a saddle kept from moving along its band. Any band still running 120 minutes into the search is stopped, and so is any relaxation at 180 minutes. In the supercell the potential has 0.98 eV for the saddle that limits its own easiest path, and on the same structures, with no atom moved, a second potential, MACE-MPA-0, has 0.77 eV."]}, "run_times": {"this_calculation": ["The learned potential PET-OMat, relaxations and nudged elastic bands for an interstitial's hops, then single points of the smaller cell in MACE-MPA-0 (49 atoms, at least 8 paths, minima and saddles relaxed again with 289 atoms): 28 min on 16 vCPUs (AMD EPYC)."]}}